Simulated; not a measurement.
{"material": "amorphous SiO₂/largely crystalline HfO₂ with an oxide layer of 50% Bi and 50% Rb", "family": "dipole layers between amorphous silica and largely crystalline hafnia", "design": {"dopant": "Rb", "codopant": "Bi", "share": 50}, "added_cations_1e14_per_cm2": {"Bi": 3.63, "Rb": 3.63}, "method": "Learned potentials made this structure. NEP89 quenched the two films, and PET-MAD relaxed them, and then, with every mass set to 25 u, melted the middle of the stack at 5000 K, held it at 3200 K for 4.5 ps, cooled it to 1400 K in 9 ps and then to 100 K, and relaxed it. r²SCAN at 500 eV (PAW, Γ point, dipole correction) then relaxed it for up to 12 steps, towards 0.12 eV/Å. Atoms tagged 0 stayed where the potentials put them, and those tagged 2 moved as one body. The undoped stacks' and crystalline oxides' values were calculated beforehand in the DFT code, with the same PAW files. A threshold shift is the vacuum step of a blank, which is the same stack with a layer of HfO₂, less this stack's.", "check_against_measurements": "This method missed its check: for six elements, differences between mean shifts were 0.32 V off, where 0.25 was allowed and predicting no change gives 0.44. That supports a large change's direction, and not its size. The other quantities are unchecked. No measured shift was compared for Bi. No measured shift was compared for Rb.", "limits": "There is no silicon channel, gate metal or fixed charge, and the layer was put at the interface by hand. The potentials have no explicit long-range electrostatics. PET-MAD's energies favour large dipoles more than r²SCAN's do, so it probably exaggerates differences between layers. The slab's free faces can set its gap. The melt's height is fixed by an assumed volume for each oxide, which the added thickness mostly repeats.", "note": "This is one small glass. Its step scatters from glass to glass by 0.6 to 1.2 V, depending on the layer, so only the mean of many is a prediction. A state's shares are as the DFT code divides it among the atoms, and another division would give other shares.", "zero_of_the_shifts": "The blank only adds HfO₂ to HfO₂, which should shift nothing, yet its vacuum step lies 0.26 ± 0.05 V from that of the stack with no layer, for an unknown cause. So the zero of these shifts is unsure by about that much, and those from the blank were mostly more negative than the measured ones.", "threshold_shift_of_all_cells_V": {"mean": -1.422, "standard_error": 0.084, "cells": 125, "mean_from_the_stack_with_no_layer": -1.171}, "r2SCAN": {"vacuum_step_hafnia_less_silica_eV": 1.172, "slab_gap_eV": 3.154, "highest_filled_state_shares": {"O": 0.94, "Si": 0.0, "Hf": 0.04, "Rb": 0.0, "Bi": 0.02}, "lowest_empty_state_shares": {"O": 0.65, "Si": 0.27, "Hf": 0.0, "Rb": 0.04, "Bi": 0.04}, "threshold_shift_V": -2.765, "largest_force_left_eV_per_angstrom": 0.097, "dopants": {"Bi": {"effective_coordination_number": 3.62, "oxygen_bond_angstrom": 2.158, "share_of_its_oxygens_on_Si": 0.29, "share_of_its_oxygens_on_Hf": 0.71}, "Rb": {"effective_coordination_number": 4.83, "oxygen_bond_angstrom": 2.859, "share_of_its_oxygens_on_Si": 0.71, "share_of_its_oxygens_on_Hf": 0.33}}, "Si_O_Si_bridges": 45, "oxygens_on_one_Si": 6, "O_O_bonds": 0}, "structure_from_the_learned_potentials": {"cell_angstrom": [10.5, 10.5, 30.0], "elements": "O O O Si O O Si O O Si Si Si O O Si Si O Si O Si O Si Si Si O O Si O Si O O O Si Si O O Si O O Si O O Si O O O O O O O O O O Si O Si Si O O Si O O O O O O O O Si O O O O O O O Hf Hf Hf Hf Hf Hf O Hf O Hf O O O O Hf O Hf O O O Hf O O Hf O O O O O O Hf Hf O O O O Hf Hf O O O O O O O O O O Hf O O O O O Hf Hf Hf Hf O Hf O Hf O O O O O Hf Rb Rb Rb O O Bi O Bi Bi O Bi O O Rb O O", "tags": "1001000010000011101111011111001000101000010000101111001100011000011101012112222121111112122211222211221111112121212121112122212122112222121212211111111111111111", "positions_angstrom": [[9.948, 9.532, 14.139], [1.394, 6.51, 7.729], [8.62, 4.161, 5.471], [0.022, 6.469, 11.447], [8.257, 10.079, 9.011], [5.277, 7.773, 5.943], [3.845, 8.242, 6.511], [9.301, 0.424, 6.91], [5.125, 8.238, 10.512], [4.896, 7.31, 9.222], [1.675, 0.043, 9.097], [8.517, 4.153, 8.599], [9.757, 8.275, 7.643], [2.667, 0.768, 8.06], [8.31, 10.273, 10.668], [7.137, 2.418, 11.336], [5.816, 2.05, 12.25], [6.628, 7.547, 6.797], [4.335, 5.932, 9.932], [2.84, 0.125, 12.043], [4.064, 2.174, 10.226], [6.312, 8.026, 14.84], [4.367, 3.67, 6.514], [5.59, 9.017, 11.86], [9.65, 9.695, 11.408], [8.905, 6.256, 11.993], [7.814, 5.24, 11.404], [0.485, 7.707, 12.432], [2.022, 5.938, 6.346], [6.277, 7.185, 8.364], [6.911, 9.773, 11.295], [3.202, 4.806, 6.38], [3.911, 0.792, 7.049], [8.727, 9.536, 7.561], [6.514, 2.691, 9.841], [3.847, 7.892, 8.115], [0.1, 9.245, 12.696], [3.892, 2.138, 6.091], [4.679, 3.568, 8.103], [0.535, 7.675, 8.449], [0.061, 2.708, 6.64], [7.812, 3.723, 12.042], [7.195, 4.681, 6.142], [7.486, 8.92, 6.729], [1.434, 8.998, 8.693], [0.747, 5.16, 5.629], [5.652, 9.174, 15.79], [3.81, 9.864, 6.268], [0.041, 7.08, 9.885], [8.294, 1.334, 11.158], [7.876, 7.923, 15.24], [3.152, 1.675, 12.561], [7.202, 4.192, 7.68], [10.064, 4.243, 6.291], [6.109, 8.372, 13.245], [4.662, 5.67, 11.545], [5.148, 2.332, 9.032], [7.341, 6.294, 6.08], [0.371, 0.977, 8.896], [4.311, 2.532, 11.803], [2.336, 0.129, 10.528], [2.702, 7.331, 5.757], [9.688, 4.899, 7.742], [8.979, 2.593, 8.716], [5.714, 4.137, 5.664], [0.828, 5.155, 11.625], [4.187, 4.132, 11.935], [8.246, 5.024, 9.88], [9.943, 1.676, 7.764], [3.975, 6.666, 12.563], [5.21, 1.019, 8.045], [4.271, 9.91, 12.232], [9.931, 0.821, 24.529], [3.073, 10.266, 17.172], [4.512, 4.341, 18.896], [1.182, 3.214, 22.513], [2.934, 4.631, 22.994], [1.182, 1.969, 24.1], [8.187, 7.213, 24.104], [9.907, 5.662, 19.128], [6.434, 4.632, 22.993], [8.196, 8.19, 20.37], [2.707, 5.313, 16.909], [9.889, 0.27, 19.055], [1.156, 6.774, 18.884], [6.442, 0.414, 19.407], [6.363, 7.106, 20.381], [8.193, 8.463, 22.521], [3.004, 7.92, 15.473], [1.183, 5.742, 22.713], [9.934, 9.877, 23.007], [1.185, 8.463, 22.52], [1.151, 2.894, 20.407], [9.885, 9.601, 20.827], [9.938, 8.51, 24.483], [2.933, 8.512, 24.477], [8.183, 1.966, 24.099], [2.931, 3.264, 24.469], [3.008, 9.629, 20.777], [4.12, 8.664, 16.985], [9.932, 3.262, 24.474], [4.682, 0.493, 22.71], [1.124, 9.541, 18.978], [1.172, 1.547, 18.702], [9.745, 10.317, 16.93], [2.98, 7.062, 20.64], [4.652, 8.216, 20.374], [2.907, 5.644, 19.094], [4.685, 5.746, 22.706], [9.917, 7.063, 20.697], [6.431, 3.263, 24.465], [2.848, 4.379, 20.838], [2.931, 9.88, 23.003], [8.199, 2.963, 20.36], [2.938, 6.069, 24.522], [4.217, 7.147, 18.415], [8.185, 0.49, 22.714], [9.975, 4.348, 20.827], [9.915, 1.787, 20.526], [1.189, 4.207, 18.826], [2.933, 0.823, 24.525], [4.72, 1.508, 18.902], [1.181, 0.491, 22.716], [4.68, 3.219, 22.51], [6.432, 9.88, 23.002], [6.44, 1.861, 20.779], [6.435, 6.069, 24.521], [6.4, 9.588, 20.94], [8.189, 3.214, 22.512], [8.185, 5.742, 22.71], [2.85, 0.392, 19.109], [4.642, 2.994, 20.379], [4.681, 1.969, 24.094], [4.686, 7.216, 24.1], [9.934, 6.067, 24.526], [9.934, 4.629, 22.998], [4.95, 9.502, 18.81], [1.185, 7.214, 24.105], [6.46, 4.361, 20.758], [6.436, 8.511, 24.474], [2.889, 1.853, 20.614], [4.684, 8.468, 22.518], [6.43, 0.823, 24.523], [1.163, 8.156, 20.413], [1.864, 4.083, 9.526], [8.313, 5.208, 14.84], [1.497, 0.748, 15.358], [1.549, 10.069, 12.83], [5.583, 6.585, 15.166], [6.505, 5.558, 18.85], [8.056, 1.561, 18.766], [1.114, 4.051, 16.734], [9.807, 8.468, 16.039], [8.332, 4.263, 18.828], [3.533, 6.125, 14.675], [10.11, 5.394, 16.937], [6.303, 5.751, 11.627], [7.393, 0.852, 15.952], [8.076, 9.602, 18.962], [8.407, 6.944, 18.692]]}, "structure_after_r2SCAN": {"cell_angstrom": [10.5, 10.5, 30.0], "elements": "O O O Si O O Si O O Si Si Si O O Si Si O Si O Si O Si Si Si O O Si O Si O O O Si Si O O Si O O Si O O Si O O O O O O O O O O Si O Si Si O O Si O O O O O O O O Si O O O O O O O Hf Hf Hf Hf Hf Hf O Hf O Hf O O O O Hf O Hf O O O Hf O O Hf O O O O O O Hf Hf O O O O Hf Hf O O O O O O O O O O Hf O O O O O Hf Hf Hf Hf O Hf O Hf O O O O O Hf Rb Rb Rb O O Bi O Bi Bi O Bi O O Rb O O", "tags": "1001000010000011101111011111001000101000010000101111001100011000011101012112222121111112122211222211221111112121212121112122212122112222121212211111111111111111", "positions_angstrom": [[9.664, 9.464, 13.962], [1.394, 6.51, 7.729], [8.62, 4.161, 5.471], [0.008, 6.475, 11.433], [8.257, 10.079, 9.011], [5.277, 7.773, 5.943], [3.845, 8.242, 6.511], [9.301, 0.424, 6.91], [5.04, 8.335, 10.42], [4.896, 7.31, 9.222], [1.675, 0.043, 9.097], [8.517, 4.153, 8.599], [9.757, 8.275, 7.643], [2.667, 0.768, 8.06], [8.268, 10.271, 10.662], [7.122, 2.42, 11.344], [5.793, 2.043, 12.248], [6.628, 7.547, 6.797], [4.416, 5.891, 9.865], [2.732, 0.176, 12.073], [4.062, 2.172, 10.216], [5.864, 8.141, 14.728], [4.367, 3.67, 6.514], [5.48, 9.081, 11.78], [9.62, 9.647, 11.299], [8.902, 6.289, 11.952], [7.813, 5.244, 11.427], [0.531, 7.727, 12.35], [2.022, 5.938, 6.346], [6.277, 7.185, 8.364], [6.829, 9.829, 11.245], [3.202, 4.806, 6.38], [3.911, 0.792, 7.049], [8.727, 9.536, 7.561], [6.514, 2.684, 9.839], [3.847, 7.892, 8.115], [0.014, 9.224, 12.649], [3.892, 2.138, 6.091], [4.679, 3.568, 8.103], [0.535, 7.675, 8.449], [0.061, 2.708, 6.64], [7.789, 3.722, 12.064], [7.195, 4.681, 6.142], [7.486, 8.92, 6.729], [1.434, 8.998, 8.693], [0.747, 5.16, 5.629], [5.139, 9.424, 15.419], [3.81, 9.864, 6.268], [0.034, 7.041, 9.852], [8.28, 1.331, 11.18], [7.38, 7.971, 15.206], [3.09, 1.732, 12.55], [7.202, 4.192, 7.68], [10.064, 4.243, 6.291], [5.944, 8.347, 13.105], [4.665, 5.67, 11.498], [5.148, 2.332, 9.032], [7.341, 6.294, 6.08], [0.371, 0.977, 8.896], [4.286, 2.534, 11.796], [2.279, 0.171, 10.537], [2.702, 7.331, 5.757], [9.688, 4.899, 7.742], [8.979, 2.593, 8.716], [5.714, 4.137, 5.664], [0.798, 5.15, 11.635], [4.21, 4.135, 11.919], [8.237, 4.982, 9.897], [9.943, 1.676, 7.764], [3.863, 6.723, 12.328], [5.21, 1.019, 8.045], [4.179, 9.979, 12.179], [9.133, 1.282, 23.961], [2.358, 10.701, 16.565], [3.747, 4.832, 18.359], [0.384, 3.675, 21.945], [2.136, 5.092, 22.427], [0.384, 2.429, 23.533], [7.389, 7.674, 23.536], [9.141, 6.127, 18.622], [5.636, 5.093, 22.426], [7.424, 8.663, 19.824], [1.968, 5.714, 16.398], [9.093, 0.742, 18.496], [0.378, 7.258, 18.323], [5.654, 0.889, 18.843], [5.59, 7.574, 19.823], [7.395, 8.923, 21.954], [2.449, 8.225, 14.957], [0.385, 6.202, 22.146], [9.136, 10.338, 22.439], [0.387, 8.924, 21.953], [0.365, 3.341, 19.856], [9.107, 10.057, 20.247], [9.14, 8.97, 23.916], [2.135, 8.972, 23.909], [7.385, 2.427, 23.531], [2.133, 3.725, 23.902], [2.215, 10.086, 20.19], [3.439, 9.101, 16.47], [9.134, 3.723, 23.907], [3.884, 0.954, 22.142], [0.345, 10.004, 18.397], [0.398, 2.031, 18.087], [8.977, 10.707, 16.449], [2.192, 7.515, 20.112], [3.864, 8.69, 19.841], [2.114, 6.106, 18.584], [3.887, 6.206, 22.138], [9.15, 7.517, 20.175], [5.633, 3.724, 23.897], [2.055, 4.824, 20.273], [2.133, 10.34, 22.435], [7.41, 3.438, 19.784], [2.14, 6.53, 23.955], [3.43, 7.609, 17.894], [7.387, 0.95, 22.147], [9.175, 4.801, 20.266], [9.125, 2.257, 19.945], [0.407, 4.682, 18.29], [2.135, 1.284, 23.958], [3.928, 1.986, 18.325], [0.383, 0.952, 22.148], [3.882, 3.68, 21.943], [5.634, 10.341, 22.435], [5.653, 2.332, 20.207], [5.637, 6.53, 23.954], [5.599, 10.058, 20.372], [7.391, 3.675, 21.945], [7.388, 6.203, 22.143], [2.064, 0.85, 18.516], [3.849, 3.442, 19.819], [3.883, 2.43, 23.527], [3.888, 7.676, 23.533], [9.136, 6.528, 23.959], [9.136, 5.09, 22.431], [4.174, 9.973, 18.266], [0.387, 7.675, 23.537], [5.68, 4.828, 20.175], [5.638, 8.972, 23.907], [2.094, 2.294, 20.032], [3.886, 8.928, 21.951], [5.632, 1.283, 23.955], [0.386, 8.633, 19.866], [1.85, 4.077, 9.579], [7.203, 5.089, 15.164], [0.572, 1.217, 14.976], [1.403, 10.153, 12.811], [4.991, 6.792, 15.071], [5.687, 6.043, 18.313], [7.26, 2.05, 18.174], [0.345, 4.48, 16.213], [9.241, 8.665, 16.004], [7.556, 4.756, 18.242], [2.956, 6.359, 14.374], [9.399, 5.875, 16.406], [6.304, 5.767, 11.636], [6.741, 1.118, 15.346], [7.279, 10.082, 18.423], [7.702, 7.455, 18.129]]}, "run_times": ["melt and quench of 2 cells with the learned potential PET-MAD, 64 runs (160 atoms): 1,852 to 6,949 s each on 4 vCPUs (AMD EPYC, Intel Xeon).", "r²SCAN relaxation, 125 runs (160 atoms): 99 to 931 s each on 16 vCPUs (AMD EPYC, Intel Xeon).", "HSE06 single point, 3 runs (160 atoms): 389 to 431 s each on 16 vCPUs (AMD EPYC)."]}